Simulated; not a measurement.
{"formula": "La5Ag5Zn2", "space_group": "C2/m", "property": "orbital make-up of the electronic states", "method": {"name": "r²SCAN, with Löwdin's projections of the states", "program": "our DFT code", "known_error": "In our tests on 61 crystals, our DFT code and VASP agreed within 0.05 eV on a centre and 1 point on a share nine times in ten, but another choice of orbitals often changes a share by 10 to 60% of itself, and typically moves a centre by 0.1 eV, or by 0.3 for an early metal's d and 0.7 for a metal's p."}, "notes": ["Our DFT code projects the states on free atoms' orbitals, made orthogonal by Löwdin's method, and our own script averages over energy, so counts and shares are approximate.", "A shell's centre is the mean energy of the middle 80% of its filled states, over all its element's atoms, and its marks are the means around their 10% and 90% points. Its count includes its share of the bonds, so a formally empty shell has one too.", "In our tests against measurement (in arXiv:1505.05245 and arXiv:2007.11150), r²SCAN put the d states of Zn and Cd 1.6 to 3.2 eV too high.", "Energies are from the Fermi level, and states are counted down to −12 eV, or −17 for La 5d and Zn 3d. A shell may have gaps between its marks, so its centre is a mean and needn't be a level. Weight in a distant band can pull a mark far out, and the centre too.", "Densities of states are of both spins, and are converged to about 5%, except beside narrow peaks and in dips. Those at the Fermi level are averaged over about 0.1 eV, so beside a steep edge they take in its tail.", "The rest of the states lies in shells that aren't named, such as most elements' outer s, or in no orbital, as between the atoms. Most metals' empty p shells aren't projected on, so their neighbours' counts and shares take in part of that weight.", "The d shell of La is wide enough to take in part of the neighbours' states, so its weight in the filled states and at the Fermi level can be too high.", "The f shell of La is empty in the free atom, so its count is mixed in from other states, and its weight in the filled states and at the Fermi level depends much on the projection."], "structure": {"cell": {"a": 16.455, "b": 4.459, "c": 11.671, "beta": 132.24}, "sites": [["La", "2a", 0, 0, 0], ["La", "4i", 0.0979, 0, 0.4085], ["La", "4i", 0.2005, 0, 0.8152], ["Ag", "2d", 0, 0.5, 0.5], ["Ag", "4i", 0.2595, 0, 0.3375], ["Ag", "4i", 0.4357, 0, 0.1527], ["Zn", "4i", 0.3538, 0, 0.7369]], "relaxed_in": "r²SCAN", "starting_structure": "a calculated one from the Alexandria database"}, "values": {"filled_shells": {"La 5d": {"electrons_per_atom": 2.4, "centre_eV": -1.71, "lower_mark_eV": -5.1, "upper_mark_eV": -0.2}, "La 4f": {"electrons_per_atom": 0.1, "centre_eV": -1.54, "lower_mark_eV": -5.3, "upper_mark_eV": -0.1}, "Ag 4d": {"electrons_per_atom": 9.7, "centre_eV": -5.17, "lower_mark_eV": -5.7, "upper_mark_eV": -4.6}, "Zn 3d": {"electrons_per_atom": 9.9, "centre_eV": -7.49, "lower_mark_eV": -7.6, "upper_mark_eV": -7.3}}, "states_at_the_fermi_level_per_eV_per_atom": 0.85, "mean_states_per_eV_per_atom_in_ranges_from_the_fermi_level": {"−1.5 to 0 eV": 0.61, "−0.3 to 0 eV": 0.77, "0 to 0.3 eV": 0.99, "0 to 1.5 eV": 1.13}, "shares_at_the_fermi_level_percent": {"La 5d": 66, "La 4f": 7, "Ag 4d": 3, "the rest": 25}, "states_at_the_fermi_level_per_eV_per_atom_of_its_element": {"La 5d": 1.34, "La 4f": 0.14, "Ag 4d": 0.053, "Zn 3d": 0.008}}, "ground_state": {"method": "r²SCAN", "program": "our DFT code", "energy_above_hull_meV_per_atom": 52, "magnetic_order": "none"}, "notes_on_the_results": {"notes": ["Within 1.5 eV of the Fermi level the density of states, per eV and atom and averaged over about 0.1 eV, is highest (2.05) at the upper end of that range. Within 1.5 eV of the Fermi level it is lowest (0.29) at the lower end of that range."]}, "run_times": {"this_property": ["Our DFT code, r²SCAN single point with density of states (12 atoms, 9×9×9 k-mesh, 16×16×16 k-mesh for the density of states): 2.6 min on 16 vCPUs (AMD EPYC)."]}}